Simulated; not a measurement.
{"formula": "TiCl2", "space_group": "P-3m1", "property": "lattice thermal conductivity", "of": {"temperature_K": 300}, "method": {"name": "the phonons' Boltzmann equation with three-phonon, four-phonon and isotope scattering but none by spins, and wave-like tunnelling between branches, on forces from r²SCAN+U+rVV10", "program": "The DFT code, phono3py 4.13 and FourPhonon 1.3, with our own scripts for the force constants", "known_error": "In our test of r²SCAN+rVV10 near 300 K on 14 crystals of layers or chains, and none of molecules, it was typically a factor of 1.4 from the measured value, and mostly too high. None of those was a metal or a magnet, or held hydrogen."}, "notes": ["The conductivity is a mean over directions, for the perfect lattice as it is at 0 K, whether or not that survives to this temperature.", "The force constants were fitted to the forces in 92 randomly displaced supercells, with Born charges found by perturbation theory with PBEsol+U, on the crystal as relaxed in that, with a U of 4 eV on Ti.", "Across weak bonds the value is the least sure: in three layered crystals, other random supercells moved it by 11 to 24%, and the ratio of the best direction to the worst by up to 37%.", "The strongest bonds set the cubic forces' share, which says little of a loosely held atom.", "The carriers' medians are weighted by the heat that each mode carries, and that of the free path needn't be the product of the other two. These medians follow whichever modes still carry the heat, so more scattering can raise them.", "The carriers' speed along a direction is only its part that way, and the figures that name no direction are of the mean.", "Branches are counted from the lowest at each wavevector.", "The phonons' mesh has 5,733 wavevectors, and a listed mode's share of the heat is that of all its equivalent wavevectors together. The modes nearest Γ also stand for the longer waves that the mesh misses, so their shares, and those of the lowest frequencies, depend on the mesh.", "Tunnelling between branches is in the conductivity, and is left out of the shares of the heat and of the medians.", "The grains' walls are taken to scatter every phonon. The values by axis within one grain include tunnelling.", "The heat capacity and the diffusivity too are the vibrations' alone.", "Wavevectors q are in the reciprocal axes of the conventional cell.", "The remaining notes are on the crystal's structure and ground state.", "In our tests on five chlorides and bromides, the gap in r²SCAN with a U was up to 1.5 eV too narrow.", "r²SCAN+U+rVV10 can choose the wrong magnetic order, or give one to a crystal that really has none."], "caution": "Some of these results are doubtful; see the notes after them.", "structure": {"cell": {"a": 3.705, "c": 5.792}, "sites": [["Ti", "1a", 0, 0, 0], ["Cl", "2d", "1/3", "2/3", 0.2416]], "relaxed_in": "r²SCAN+U+rVV10 (U = 1.4 eV on Ti)", "starting_structure": "a calculated one from the Materials Project"}, "values": {"conductivity_W_per_m_K": 8.0, "conductivity_by_axis_W_per_m_K": {"a": 11, "b": 11, "c": 1.4}, "isotopically_pure_conductivity_W_per_m_K": 8.1, "conductivity_in_100_nm_grains_W_per_m_K": 6.0, "conductivity_by_axis_within_one_100_nm_grain_W_per_m_K": {"a": 8.5, "b": 8.5, "c": 0.96}, "frequency_below_which_heat_is_carried_in_100_nm_grains_cm-1": {"50%": 75, "90%": 128}, "percent_of_heat_by_the_lowest_three_branches_in_100_nm_grains": 95, "lattice_thermal_diffusivity_mm2_per_s": 4.8, "isochoric_heat_capacity_MJ_per_m3_K": 1.67, "heat_carriers": {"median_free_path_nm": 28, "median_speed_km_per_s": 2.5, "median_lifetime_ps": 9.2, "percent_of_heat_capacity_that_carries_half_the_heat": 5.4}, "heat_carriers_along_the_best_direction": {"median_speed_km_per_s": 2.2, "median_lifetime_ps": 8.9, "percent_of_heat_capacity_that_carries_half_the_heat": 3.4}, "heat_carriers_along_the_worst_direction": {"median_speed_km_per_s": 1.2, "median_lifetime_ps": 17, "percent_of_heat_capacity_that_carries_half_the_heat": 0.5}, "frequency_below_which_heat_is_carried_cm-1": {"50%": 68, "90%": 122}, "percent_of_heat_by_frequency_cm-1": {"0 to 20": 4, "20 to 40": 16, "40 to 60": 18, "60 to 80": 24, "80 to 100": 15, "100 to 120": 10, "120 to 140": 7, "over 140": 5}, "percent_of_heat_by_branch": {"1": 23, "2": 39, "3": 34, "4": 1, "5": 1, "6": 0, "7 to 9": 2}, "modes_that_carry_the_most_heat": [{"branch": 3, "at": "q = (1/21, 0, 0)", "equivalent_wavevectors": 6, "frequency_cm-1": 22, "speed_km_per_s": 4.4, "lifetime_ps": 66, "percent_of_heat": 2.2}, {"branch": 3, "at": "q = (1/21, 0, 1/13)", "equivalent_wavevectors": 6, "frequency_cm-1": 23, "speed_km_per_s": 3.8, "lifetime_ps": 74, "percent_of_heat": 1.6}, {"branch": 2, "at": "q = (1/21, 0, 0)", "equivalent_wavevectors": 6, "frequency_cm-1": 12, "speed_km_per_s": 2.7, "lifetime_ps": 74, "percent_of_heat": 0.9}, {"branch": 3, "at": "q = (1/21, 1/21, 1/13)", "equivalent_wavevectors": 12, "frequency_cm-1": 39, "speed_km_per_s": 4.2, "lifetime_ps": 17, "percent_of_heat": 0.7}, {"branch": 1, "at": "q = (0, 1/21, 1/13)", "equivalent_wavevectors": 6, "frequency_cm-1": 12, "speed_km_per_s": 2.2, "lifetime_ps": 96, "percent_of_heat": 0.7}, {"branch": 3, "at": "q = (0, 0, 1/13)", "equivalent_wavevectors": 2, "frequency_cm-1": 13, "speed_km_per_s": 3.0, "lifetime_ps": 140, "percent_of_heat": 0.7}, {"branch": 3, "at": "q = (0, 1/21, 1/13)", "equivalent_wavevectors": 6, "frequency_cm-1": 25, "speed_km_per_s": 4.1, "lifetime_ps": 24, "percent_of_heat": 0.6}, {"branch": 3, "at": "q = (1/21, 1/21, 0)", "equivalent_wavevectors": 6, "frequency_cm-1": 38, "speed_km_per_s": 4.4, "lifetime_ps": 20, "percent_of_heat": 0.5}], "heat_capacity_weighted_anharmonic_linewidth_percent_of_frequency": 1.4, "cubic_forces_at_classical_thermal_displacements_percent_of_harmonic": 23, "four_phonon_percent_of_heat_carrying_phonons_scattering": 10, "tunnelling_percent_of_conductivity": 1}, "ground_state": {"method": "r²SCAN+U+rVV10", "program": "dft", "energy_above_hull_meV_per_atom": 0, "magnetic_order": "antiferromagnetic", "kind_of_order_is_decided_in_this_method": false}, "notes_on_the_results": {"notes": ["The forces are those of the antiferromagnetic state that was calculated, at 0 K. Its spins or orbitals then have less symmetry than the crystal, so the fit averages the force constants over their domains, and misses the harmonic forces by 3.3%. Heat that the spins carry is left out, and so is their scattering of phonons. That scattering would lower the lattice's part, above all where the spins are disordered. In our test at 300 K, MnF₂, MnO and MnTe, and NiO and Fe₂O₃ with a U, came out at 0.7 to 1.4 times their measured conductivities, but Cr₂O₃ at 3.4 times.", "The conductivity would be 16% higher without four-phonon scattering, and 15% lower in the relaxation-time approximation.", "Our own correction for the longest sound waves, which phono3py's mesh samples poorly, gives 3% of the conductivity.", "By the fitted force constants, the lowest optical mode at Γ is 191 cm⁻¹, moving the atoms mostly perpendicular to c, with 100% of its kinetic energy on Cl; and the lowest mode of the waves that double the cell, at A, is 30 cm⁻¹, moving the atoms mostly perpendicular to c, with 59% of its kinetic energy on Cl and 41% on Ti. Under 40 cm⁻¹ the fit can be off by tens of cm⁻¹, and can hide a weak instability. A mode can be low because its atoms are heavy, so these shares needn't show which atom is held most loosely.", "A separate calculation of its harmonic spectrum, by frozen waves, found no imaginary mode at its own wavevectors.", "The remaining notes are on the crystal's structure and ground state.", "The crystal's relaxation moved far from the starting structure.", "The lowest calculated mixture of competing phases rests on the fitted energy of Ti, with which that metal's compounds are usually off by 0.1 eV for each of its atoms, and seldom by over 0.3. Alloys and other metal-rich compounds of Ti are left out in r²SCAN+U+rVV10, and one of them might lower the mixture.", "The magnetic order is undecided, since the states that were compared may fill their orbitals differently.", "In its magnetic order, a distortion strains the crystal by up to 0.6%, which is averaged out in the structure that is given."]}, "run_times": {"this_property": ["Drawing of randomly displaced supercells: 1 s on 4 vCPUs (AMD EPYC).", "r²SCAN+U+rVV10 single point, 72 runs (spin-polarised): from 12 s (24 atoms, 2×2×2 k-mesh) to 26 s (30 atoms, 10 k-points) on 16 vCPUs, summing to 22 min.", "r²SCAN+U+rVV10 single point, 24 runs (spin-polarised): from 20 s (18 atoms, 2×2×2 k-mesh) to 48 s (30 atoms, 4 k-points) on 4 vCPUs (AMD EPYC), summing to 11 min.", "PBEsol+U single point, 4 runs (6 atoms, spin-polarised): from 4 s (36 k-points, light settings) to 7 s (72 k-points) on 4 vCPUs (AMD EPYC), summing to 21 s.", "PBEsol+U search for the lowest filling of the orbitals, 2 runs (6 atoms, 18 k-points, spin-polarised, light settings): 4 to 8 s each on 4 vCPUs (AMD EPYC).", "PBEsol+U relaxation, 2 runs (6 atoms, spin-polarised): 7 s (60 k-points, 2 steps) and 15 s (72 k-points, 8 steps) on 4 vCPUs (AMD EPYC).", "PBEsol+U relaxation (6 atoms, 240 k-points, spin-polarised, 2 steps): 7 s on 16 vCPUs (AMD EPYC).", "PBEsol+U single point with band energies (6 atoms, 240 k-points, bands at 141 k-points, spin-polarised): 8 s on 16 vCPUs (AMD EPYC).", "PBEsol+U single point with band energies (6 atoms, 240 k-points, bands at 35 k-points, spin-polarised): 11 s on 4 vCPUs (AMD EPYC).", "PBEsol+U DFPT permittivity and Born charges with their ground state (6 atoms, 60 k-points, further k-points of its own for the field's response, spin-polarised): 19 s on 16 vCPUs (AMD EPYC).", "phono3py and FourPhonon, phonon Boltzmann transport with three-phonon scattering and randomly sampled four-phonon processes, after a fit of force constants to given forces (3 atoms, 5,733 three-phonon q-points): 6.7 min on 16 vCPUs (AMD EPYC).", "Together these used 8.5 vCPU-hours."]}}